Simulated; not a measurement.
{"material": "amorphous Hf₆₄Ba₃₆ oxide", "family": "amorphous high-κ oxides", "design": {"base": "Hf", "second": "Ba", "second_percent": 36, "third": null, "third_percent": 0, "fourth": null, "fourth_percent": 0, "nitrogen": 0}, "nominal_atomic_percent": {"Ba": 13.64, "Hf": 24.24, "O": 62.12}, "method": "One cell of this glass, which learned potentials quenched from the melt and DFT then relaxed. One cell's values scatter about the glass's. Springs kept the hot anions from pairing. So fast a quench leaves more disorder than a real glass has, and the composition may really crystallise or unmix. VASP then calculated the cells in r²SCAN+rVV10 at one k-point, without spin. A cell counts as relaxed if no force is over 0.15 eV/Å. A learned potential proposes how the ions follow a strain or a field, and directions in which it slides are pinned. That can leave one cell's modulus a fifth too high. The moduli are Voigt's averages, an upper bound. Neighbours are counted within 1.32 times the cation's usual distance to its three nearest anions, and their means are over the cations. The mean bond length averages each kind of bond's median. The formation energy is from the elements' crystals and molecules, whose runs had their own cutoff and k-meshes, with no correction. The electrons' responses are plain r²SCAN's. The spectrum is of independent electrons on a finer mesh, with the empty bands raised by HSE06's shift. Tauc's line is fitted where α is 30,000 to 200,000 per cm, and no gap is given where it ends well below the cells' lowest transitions. The index is at 633 nm, from ε∞ in a finite field, with that spectrum's dispersion.", "check_against_measurements": {"summary": "Against measurements on dense films and bulk glasses of oxides and oxynitrides, this method's mean error, and its root-mean-square error in a change, were: density 1% low and 5% (45 cases); Young's modulus 18% low and 21% (29 cases); index 1% high and 3% (34 cases); dielectric constant κ 3% low and 37% (76 cases); Tauc gap 13% low and 23% (31 cases, and 1 with no value). Over amorphous materials of all sorts, they were 1% high and 2% for 50 bond lengths, and 1% high and 13% for 53 coordination numbers. No formation energy or thermal conductivity was compared.", "properties": {"density": {"bar": "met", "least_change_taken_as_resolved": "12%"}, "Young's modulus": {"bar": "missed, with an error in a change of 21% (23% among films), against a bar of 11% and 64% for predicting no change", "least_change_taken_as_resolved": "26%"}, "refractive index": {"bar": "missed, with an error in a change of 4.1% among films, against a bar of 3.5% and 19% for predicting no change", "least_change_taken_as_resolved": "7%"}, "dielectric constant κ": {"bar": "missed, with an error in a change of 37% (45% among films), against a bar of 15% and 90% for predicting no change", "least_change_taken_as_resolved": "57%"}, "Tauc gap": {"bar": "missed, with an error in a change of 23%, against a bar of 9% and 39% for predicting no change", "least_change_taken_as_resolved": "26%"}, "mean bond length": {"bar": "missed, with an error in a change of 2.7% among films, against a bar of 2% and 22% for predicting no change", "least_change_taken_as_resolved": "4%"}, "mean coordination number": {"bar": "missed, with an error in a change of 13% (15% among films), against a bar of 10% and 69% for predicting no change", "least_change_taken_as_resolved": "17%"}}}, "atoms_in_the_cell": {"Ba": 13, "Hf": 24, "O": 61}, "density_g_per_cm3": 7.775, "youngs_modulus_gpa": 90.836, "mean_coordination": 6.649, "mean_bond_length_angstrom": 2.39, "formation_energy_ev_per_atom": -3.584, "static_dielectric_constant": 17.738, "refractive_index": 1.975, "tauc_gap_ev": 5.326, "bulk_modulus_gpa": 76.862, "shear_modulus_gpa": 34.856, "electronic_dielectric_constant": 3.791, "hse06_gap_between_levels_at_gamma_ev": 4.993, "failures": [], "structure_from_the_learned_potential": {"cubic_cell_side_angstrom": 11.527, "positions_angstrom": {"Ba": [[7.227, 4.648, 3.427], [9.952, 6.548, 0.324], [9.818, 10.05, 1.798], [6.328, 0.252, 3.678], [3.425, 4.399, 4.682], [9.569, 10.935, 8.99], [9.906, 3.462, 9.814], [2.019, 0.789, 3.796], [9.663, 6.271, 7.607], [5.673, 10.907, 10.95], [1.229, 1.086, 10.684], [5.476, 5.768, 7.803], [1.557, 8.023, 10.376]], "Hf": [[4.517, 2.247, 1.458], [3.686, 1.217, 7.207], [6.658, 2.574, 6.511], [11.187, 4.189, 4.209], [6.902, 8.24, 2.424], [3.967, 9.838, 1.949], [6.307, 10.865, 7.49], [7.609, 8.04, 9.883], [6.757, 5.26, 11.343], [8.58, 2.167, 1.053], [1.387, 4.68, 1.383], [1.244, 7.96, 2.629], [6.437, 2.373, 9.436], [10.049, 6.921, 3.95], [1.456, 7.212, 6.39], [0.472, 1.959, 7.177], [4.45, 6.879, 0.794], [7.402, 8.394, 5.659], [3.77, 3.838, 10.521], [3.699, 9.357, 5.49], [1.746, 4.904, 8.437], [1.359, 10.326, 7.582], [9.602, 1.481, 4.123], [10.289, 9.877, 5.532]], "O": [[5.744, 4.256, 9.903], [8.462, 10.245, 6.432], [8.279, 4.171, 0.645], [0.14, 3.901, 7.71], [7.703, 1.654, 10.788], [10.277, 1.616, 0.223], [3.024, 5.639, 9.937], [5.455, 0.832, 6.096], [7.78, 8.609, 0.291], [11.241, 8.598, 3.848], [6.691, 7.153, 4.317], [7.318, 7.46, 7.489], [2.7, 8.694, 7.283], [2.458, 6.403, 1.578], [7.854, 9.467, 3.815], [10.597, 11.252, 4.095], [11.111, 2.424, 5.28], [7.995, 1.951, 5.133], [4.713, 7.928, 2.481], [0.357, 5.896, 5.279], [10.949, 1.544, 8.783], [2.785, 5.63, 6.917], [0.265, 4.767, 11.35], [1.275, 3.638, 3.13], [11.433, 5.874, 2.668], [2.64, 3.182, 0.641], [8.089, 5.969, 10.02], [7.538, 3.542, 8.076], [0.172, 8.847, 6.611], [3.886, 0.317, 1.343], [4.627, 11.28, 8.415], [2.358, 2.365, 6.149], [5.622, 9.403, 6.131], [4.031, 2.373, 3.318], [6.443, 6.382, 1.497], [9.408, 7.9, 5.602], [0.757, 10.197, 9.426], [9.437, 5.156, 4.676], [5.864, 4.098, 5.593], [8.842, 7.302, 2.5], [6.996, 9.83, 9.075], [0.697, 6.618, 8.273], [6.465, 2.249, 1.758], [11.303, 11.354, 6.689], [6.027, 10.021, 1.799], [8.651, 0.74, 2.499], [2.518, 7.864, 4.694], [1.985, 9.745, 2.412], [4.718, 4.698, 0.708], [4.805, 2.013, 10.759], [2.366, 3.142, 9.268], [1.918, 0.735, 8.145], [4.95, 2.629, 7.911], [4.105, 10.416, 3.891], [3.733, 8.731, 0.199], [5.696, 6.976, 10.622], [9.879, 3.075, 2.951], [2.769, 11.026, 6.07], [7.243, 0.992, 8.093], [9.503, 8.267, 9.539], [0.172, 8.246, 1.043]]}}, "structure_relaxed_by_dft": {"cubic_cell_side_angstrom": 11.459, "positions_angstrom": {"Ba": [[7.176, 4.613, 3.403], [9.881, 6.53, 0.304], [9.818, 10.001, 1.761], [6.264, 0.275, 3.662], [3.406, 4.416, 4.637], [9.525, 10.898, 9.011], [9.867, 3.438, 9.775], [2.002, 0.804, 3.782], [9.525, 6.086, 7.523], [5.692, 10.858, 10.906], [1.271, 1.021, 10.652], [5.375, 5.764, 7.797], [1.529, 7.939, 10.305]], "Hf": [[4.496, 2.281, 1.442], [3.677, 1.221, 7.193], [6.628, 2.604, 6.478], [11.112, 4.132, 4.185], [6.867, 8.206, 2.386], [3.921, 9.802, 1.916], [6.317, 10.818, 7.422], [7.562, 7.987, 9.779], [6.738, 5.23, 11.275], [8.551, 2.142, 1.06], [1.339, 4.656, 1.373], [1.258, 7.906, 2.644], [6.425, 2.355, 9.378], [9.998, 6.857, 3.942], [1.418, 7.163, 6.358], [0.47, 1.922, 7.139], [4.42, 6.833, 0.783], [7.344, 8.344, 5.621], [3.75, 3.798, 10.43], [3.674, 9.288, 5.451], [1.683, 4.866, 8.401], [1.357, 10.259, 7.541], [9.528, 1.459, 4.088], [10.208, 9.821, 5.5]], "O": [[5.732, 4.227, 9.848], [8.361, 10.214, 6.395], [8.274, 4.149, 0.627], [0.093, 3.878, 7.628], [7.699, 1.588, 10.717], [10.257, 1.506, 0.265], [3.032, 5.605, 9.848], [5.428, 0.861, 6.067], [7.699, 8.56, 0.31], [11.166, 8.543, 3.825], [6.607, 7.108, 4.3], [7.254, 7.447, 7.495], [2.686, 8.616, 7.244], [2.457, 6.331, 1.586], [7.827, 9.409, 3.805], [10.55, 11.181, 4.061], [11.022, 2.388, 5.25], [7.922, 1.98, 5.071], [4.67, 7.898, 2.461], [0.335, 5.869, 5.208], [10.926, 1.534, 8.786], [2.735, 5.589, 6.881], [0.31, 4.78, 11.189], [1.256, 3.558, 3.098], [11.358, 5.803, 2.624], [2.627, 3.188, 0.628], [8.062, 5.922, 9.931], [7.538, 3.568, 8.027], [0.173, 8.81, 6.556], [3.835, 0.345, 1.326], [4.64, 11.25, 8.397], [2.337, 2.359, 6.119], [5.577, 9.354, 6.106], [4.055, 2.38, 3.318], [6.392, 6.34, 1.494], [9.343, 7.839, 5.592], [0.763, 10.125, 9.389], [9.358, 5.102, 4.687], [5.825, 4.137, 5.579], [8.783, 7.232, 2.491], [6.99, 9.807, 9.026], [0.626, 6.569, 8.209], [6.455, 2.246, 1.725], [11.222, 11.305, 6.664], [5.979, 9.99, 1.81], [8.578, 0.708, 2.48], [2.482, 7.803, 4.642], [1.945, 9.712, 2.406], [4.727, 4.63, 0.704], [4.794, 1.99, 10.691], [2.343, 3.094, 9.183], [1.916, 0.715, 8.116], [4.935, 2.66, 7.882], [4.055, 10.362, 3.866], [3.697, 8.679, 0.18], [5.677, 6.929, 10.537], [9.801, 3.055, 2.907], [2.767, 10.96, 6.052], [7.242, 1.028, 8.017], [9.465, 8.231, 9.53], [0.198, 8.181, 1.037]]}}, "run_times": ["melt and quench on the learned potential PET-MAD-S 1.6 (with VASP's single points, to correct its pressure), 6 runs (98 to 100 atoms): 4,716 to 22,320 s each on 4 vCPUs (AMD EPYC, Intel Xeon).", "r²SCAN+rVV10 relaxation in VASP, 6 runs (98 to 100 atoms): 403 to 3,380 s each on 16 vCPUs (AMD EPYC, Intel Xeon).", "r²SCAN response to a field in VASP, 4 runs (98 to 100 atoms): 1,047 to 2,475 s each on 16 vCPUs (AMD EPYC, Intel Xeon).", "r²SCAN+rVV10 force constants in VASP, 4 runs (98 to 100 atoms): 639 to 1,291 s each on 16 vCPUs (AMD EPYC).", "r²SCAN+rVV10 elastic constants in VASP, 6 runs (98 to 100 atoms): 1,415 to 2,770 s each on 16 vCPUs (AMD EPYC).", "HSE06 levels in VASP, 4 runs (98 to 100 atoms): 310 to 458 s each on 16 vCPUs (AMD EPYC).", "r²SCAN optical spectrum in VASP, 4 runs (98 to 100 atoms): 1,003 to 2,356 s each on 16 vCPUs (AMD EPYC, Intel Xeon)."]}